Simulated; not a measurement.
{"material": "amorphous C₅₅H₄₅ at 2.090 g/cm³", "nominal_atomic_percent": {"C": 55.0, "H": 45.0}, "how_its_cells_were_made": "Learned potentials (NEPs) cooled 6 melts of about 147 atoms (starting temperature 4000 K) at 8.8 to 140 K/ps, at the stated density. Of several coolings of each, the amorphous one of lowest energy was annealed by the learned potential PET-MAD. The amorphous ones were 6 from NEP89. VASP, in r²SCAN+rVV10 without spin, then relaxed each glass's atoms at 0 K. Springs hindered gas molecules from forming while it was hot. The density is an input. So fast a quench leaves far more dangling bonds than a real film has, and the composition may really crystallise or unmix.", "cell": "Number 2 of 6. One cell's values scatter about the glass's.", "atoms_in_the_cell": {"C": 80, "H": 66}, "structure": {"method": "A learned potential's quench, last relaxed in r²SCAN+rVV10 by our DFT code.", "cubic_cell_side_angstrom": 9.346, "positions_angstrom": {"C": [[6.68, 2.87, 5.61], [4.81, 6.06, 4.56], [2.04, 2.95, 2.69], [1.84, 0.24, 3.62], [2.83, 2.15, 5.94], [9.32, 3.27, 0.54], [8.06, 9.2, 9.31], [6.73, 2.82, 7.15], [8.75, 3.56, 8.51], [8.32, 5.87, 0.65], [1.53, 6.15, 8.06], [4.54, 2.82, 2.88], [5.63, 1.86, 7.64], [1.91, 1.48, 8.64], [4.26, 2.54, 0.45], [3.51, 1.41, 1.2], [5.52, 4.74, 4.39], [0.85, 0.07, 2.7], [0.29, 5.69, 0.66], [4.59, 3.54, 1.53], [6.67, 4.23, 4.98], [3.45, 5.7, 4.79], [5.18, 5.82, 1.09], [4.54, 0.32, 1.1], [8.02, 4.86, 5.06], [1.63, 2.73, 5.23], [5.68, 1.97, 3.19], [5.67, 0.67, 0.48], [6.63, 9.28, 4.0], [8.93, 1.42, 7.28], [0.02, 6.79, 4.83], [4.1, 5.98, 0.08], [4.43, 3.86, 3.95], [5.51, 0.81, 3.87], [0.22, 8.27, 4.75], [4.04, 8.34, 4.7], [3.57, 7.48, 0.23], [4.52, 5.49, 8.09], [6.97, 0.06, 0.74], [3.5, 8.2, 8.22], [2.77, 7.93, 5.08], [2.16, 7.05, 2.22], [0.64, 0.8, 8.26], [7.98, 0.44, 3.65], [8.48, 6.45, 7.05], [1.97, 3.65, 4.06], [9.03, 8.73, 3.4], [5.63, 5.94, 7.5], [0.8, 4.39, 1.03], [1.84, 4.16, 1.83], [2.49, 6.59, 5.24], [4.42, 8.24, 1.28], [9.02, 6.29, 3.5], [1.13, 6.18, 5.64], [5.7, 4.46, 1.28], [0.05, 0.3, 0.25], [5.11, 7.42, 4.48], [6.26, 7.12, 7.92], [2.27, 7.16, 0.91], [3.77, 4.45, 7.4], [7.04, 7.24, 2.85], [7.52, 7.43, 7.65], [0.66, 6.71, 7.0], [0.91, 0.47, 1.31], [6.34, 7.95, 3.94], [2.23, 0.86, 0.62], [8.15, 6.29, 5.59], [3.1, 0.86, 3.51], [4.19, 0.29, 4.1], [5.53, 1.98, 9.16], [3.23, 4.37, 4.3], [7.89, 8.78, 7.91], [8.53, 7.47, 2.71], [3.28, 2.02, 2.62], [1.15, 6.73, 0.05], [8.09, 0.28, 6.92], [8.5, 5.06, 3.63], [8.02, 2.43, 7.91], [1.61, 8.86, 4.91], [8.31, 2.79, 1.54]], "H": [[2.9, 2.62, 6.89], [7.64, 1.88, 8.75], [5.78, 2.34, 5.34], [1.08, 3.33, 5.96], [7.61, 0.12, 5.97], [3.93, 7.61, 7.42], [3.17, 4.87, 6.6], [0.54, 7.61, 9.2], [8.37, 1.08, 4.45], [2.5, 9.2, 0.34], [4.81, 6.16, 2.06], [6.27, 4.2, 0.39], [5.99, 5.46, 6.61], [6.46, 3.8, 7.54], [6.33, 2.63, 0.11], [8.63, 4.18, 5.67], [8.78, 2.71, 2.52], [7.88, 6.79, 0.33], [0.94, 1.98, 4.85], [8.05, 4.38, 8.62], [5.69, 7.87, 8.43], [6.01, 6.44, 0.79], [0.1, 1.82, 6.42], [7.16, 0.14, 1.79], [0.2, 3.92, 7.85], [2.72, 1.21, 7.98], [4.68, 2.06, 7.17], [7.26, 6.84, 5.32], [1.28, 6.61, 2.65], [4.16, 7.94, 2.28], [2.49, 8.44, 7.91], [4.06, 9.13, 8.24], [3.06, 3.95, 8.04], [8.98, 8.7, 5.54], [3.74, 2.38, 5.41], [7.94, 1.12, 2.82], [1.56, 0.21, 5.74], [3.26, 5.35, 0.35], [8.3, 5.51, 7.54], [7.95, 1.82, 1.25], [6.59, 7.67, 1.97], [1.06, 5.1, 5.68], [2.37, 5.02, 2.19], [5.88, 0.84, 7.35], [2.91, 7.31, 2.93], [0.81, 7.79, 6.99], [7.46, 3.42, 1.62], [4.45, 3.77, 6.92], [5.43, 7.92, 1.11], [1.47, 5.07, 8.09], [2.83, 1.09, 6.1], [8.07, 4.49, 2.84], [1.86, 2.57, 8.64], [6.36, 4.49, 2.14], [6.66, 2.37, 3.03], [1.17, 2.32, 2.6], [6.81, 6.19, 2.84], [3.63, 3.01, 9.08], [2.53, 6.39, 7.77], [8.79, 7.56, 1.68], [7.52, 2.3, 5.22], [0.94, 9.24, 7.72], [0.65, 2.45, 0.48], [1.14, 4.34, 3.96], [3.72, 4.17, 1.59], [7.66, 5.12, 1.01]]}}, "density": {"method": "It's an input.", "g_per_cm3": 2.09}, "pressure": {"method": "The static pressure at that density, in r²SCAN+rVV10 by our DFT code.", "known_error": "It was within 1.5 GPa of VASP's in 19 films. It depends on the quench, and isn't a prediction of a deposited film's stress.", "caution": "Some of these results are doubtful; see the notes after them.", "gpa": 19.1, "notes_on_the_results": {"caution": ["At this density the quenched network is strongly compressed, so the values below aren't those of a film that is free of stress."]}}, "thermal_conductivity": {"method": "Calculated by the harmonic theory of Allen and Feldman, in r²SCAN+rVV10 without spin, by our plane-wave PAW DFT code. That relaxed the cell's atoms again at its volume, to 0.003 eV/Å, and found its force constants by perturbation theory, at 500 eV and the k-point (¼, ¼, ¼). They were interpolated to 4×4×4 wavevectors. The long-ranged forces of the Born charges are left out in this cell, and the levels there are smeared by 0.05 eV. A mode's diffusivity sums its couplings to the others by the heat flux, and we gave that sum's delta function a Gaussian's standard deviation of 2.6 meV, which is four spacings of the lower half of the modes. The modes have Bose–Einstein statistics, and the structure is frozen at every temperature. Anharmonicity, the long free paths of sound waves, any electrons' heat and a film's interfaces are left out.", "known_error": "It failed its check, and can read far too low. For 17 films of silicon nitride, silicon and carbon at room temperature, it gave a median 0.7 of the measured value, and 0.4 to 1.0 for eight in ten. It told them apart no better than one constant does. Hydrogenated silicon came out at a third of the measured value, and a bulk diamond-like carbon at under a tenth. Three carbon films read 0.8 to 1.5 at room temperature, and 0.4 to 0.9 at 100 K.", "cautions": ["Some of these results are doubtful; see the notes after them."], "at_300_k_w_per_m_k": 1.17, "along_x_y_and_z_at_300_k_w_per_m_k": [1.45, 1.19, 0.867], "by_temperature_w_per_m_k": {"100 K": 0.38, "150 K": 0.628, "200 K": 0.842, "250 K": 1.02, "300 K": 1.17, "400 K": 1.4, "500 K": 1.55, "600 K": 1.66}, "notes_on_the_results": {"cautions": ["In this cell, halving or doubling the Gaussian changes the value at 100 K by 15%.", "Its response to a field was very uneven, or off by over 10% by the program's estimate, so it was run again without the field."]}}, "run_times": ["r²SCAN+rVV10 relaxation, perturbation theory with a field and Allen–Feldman sums in our DFT code (146 atoms): 675 s on 16 vCPUs (AMD EPYC).", "r²SCAN+rVV10 relaxation, perturbation theory and Allen–Feldman sums in our DFT code (146 atoms): 504 s on 16 vCPUs (AMD EPYC)."]}